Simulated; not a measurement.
{"formula": "Ba2RhZn", "space_group": "P2_1/m", "property": "optical response and colour of a metal", "method": {"name": "r²SCAN", "program": "dft", "known_error": "In our tests on 21 metals, its reflectance near 633 nm missed the measured one by 4 percentage points in the median, but by 19 to 28 in copper, TiN and AuAl₂, and in an earlier test by 38 in VN."}, "notes": ["The spectrum is that of independent particles, without local fields or spin–orbit coupling. The free electrons' damping isn't calculated, but taken as 0.1 eV. The transitions between bands are smeared by 0.1 eV, and their lifetimes, which would smooth peaks and dips, are left out.", "A reflectance is a flat surface's at normal incidence, and the colour is that of its mirror reflection in daylight. They and ε are means over polarisations. The film is free-standing and has that mean ε, and the sunlight is AM1.5G. The sphere is far smaller than the wavelength, and a value for a range is a mean over photon energy.", "The lowest plasmon is taken as the first energy at which ε₁ rises through zero with an ε₂ under 2, or under 5 if that zero is sharp. The strongest peak of energy loss can lie far higher."], "caution": "The crystal's structure or ground state is in some doubt; see the notes after the results.", "structure": {"cell": {"a": 6.889, "b": 4.437, "c": 9.143, "beta": 108.7}, "sites": [["Ba", "2e", 0.2412, 0.25, 0.4565], ["Ba", "2e", 0.2338, 0.25, 0.9134], ["Rh", "2e", 0.5439, 0.25, 0.2627], ["Zn", "2e", 0.6389, 0.25, 0.7849]], "relaxed_in": "r²SCAN", "starting_structure": "a guess, made by putting other elements into a known structure and scaling its cell"}, "values": {"unscreened_plasma_energy_of_free_electrons_eV": 2.65, "least_unscreened_plasma_energy_over_polarisations_eV": 2.21, "polarisation_of_plasmon_and_onset": "in the direction in which the crystal conducts best", "lowest_plasmon_eV": 6.53, "interband_onset_eV": null, "reflectance_percent": {"450 nm": 55, "550 nm": 48, "633 nm": 46, "650 nm": 46}, "permittivity_at_633_nm": {"ε1": 1.4, "ε2": 14}, "interband_ε2": {"0.5 eV": 36, "0.75 eV": 21, "1 eV": 21, "1.25 eV": 20, "1.5 eV": 15, "2 eV": 14, "3 eV": 9.5, "5 eV": 2.5}, "colour_CIELAB": {"L*": 75, "a*": 2, "b*": -6, "C*": 6}, "sunlight_absorbed_by_an_opaque_piece_percent": 49, "daylight_through_a_10_nm_film_percent": 31, "width_of_hyperbolic_range_eV": 0.0, "absorption_of_a_small_sphere_in_water_um2_per_um3": {"400 to 700 nm": 19, "700 to 1350 nm": 7.6}, "mean_interband_ε2_from_800_to_2500_nm": 21}, "ground_state": {"method": "r²SCAN", "program": "dft", "energy_above_hull_meV_per_atom": 55, "magnetic_order": "none"}, "notes_on_the_results": {"notes": ["The free electrons' plasma energy is 2.65 eV (2.9 along b, 2.8 at 4° from c and 2.2 nearly perpendicular to the bc plane). The plasmon is given for light polarised in the direction in which the crystal conducts best. That polarisation's ε₁ first rises through zero at 1.09 eV, but with an ε₂ of 22 that is too damped to count as a plasmon. The lowest zero that is sharp, or has little loss, is the plasmon at 6.53 eV.", "Up to 8 eV, the mean ε₂ of the transitions between bands has a local peak of 3.5 at 5.4 eV. For light polarised in the direction in which the crystal conducts best, the ε₂ of the transitions between bands is already over 1 at 0.3 eV, the lowest energy that is looked at, so no onset is given. A clear window, in which it stays under 1 just above the plasmon, is looked for only where the plasmon lies under 5 eV.", "At 633 nm, by axis, ε is −3.5 + 19i along b, 2.8 + 12i at 5° from c and 4.8 + 13i nearly perpendicular to the bc plane. Depending on the polarisation, the reflectance runs from 41 to 56%, a contrast of 15 points.", "Between 0.5 and 5 eV, a small sphere of it in water absorbs with its most prominent peak at 3.95 eV, where its cross-section for each volume is 119 μm² per μm³ and ε is −3.2 + 2.5i for the polarisation that absorbs most. The sphere's plasmon needs ε₁ near −3.5 and a small ε₂.", "From 1.23 eV to 2.68 eV, ε₁ is negative for one polarisation and positive for another, and that is the widest of several such stretches. But to count as hyperbolic it has to be larger in size than ε₂ in both, and no such range is 0.05 eV wide. Within that stretch it comes nearest at 2.26 eV, where ε is −5.2 + 16i along b and 4.4 + 14i nearly perpendicular to the bc plane.", "The remaining notes are on the crystal's structure and ground state.", "The crystal's relaxation moved far from the starting structure.", "The crystal lies 55 meV per atom above another structure of this formula, one from OQMD in space group P6_3/mmc."]}, "run_times": {"this_property": ["r²SCAN single point with independent-particle optics (8 atoms, 240 k-points, 120-point k-mesh for the optics, 151 bands, k·p interpolation between the k-points): 2.7 min on 4 vCPUs (Intel Xeon)."]}}